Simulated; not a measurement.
{"formula": "ZrMn2C2", "space_group": "P-3m1", "property": "optical response and colour of a metal", "method": {"name": "r²SCAN", "program": "dft", "known_error": "In our tests on 21 metals, its reflectance near 633 nm missed the measured one by 4 percentage points in the median, but by 19 to 28 in copper, TiN and AuAl₂, and in an earlier test by 38 in VN."}, "notes": ["The spectrum is that of independent particles, without local fields or spin–orbit coupling. The free electrons' damping isn't calculated, but taken as 0.1 eV. The transitions between bands are smeared by 0.1 eV, and their lifetimes, which would smooth peaks and dips, are left out.", "A reflectance is a flat surface's at normal incidence, and the colour is that of its mirror reflection in daylight. They and ε are means over polarisations. The film is free-standing and has that mean ε, and the sunlight is AM1.5G. The sphere is far smaller than the wavelength, and a value for a range is a mean over photon energy.", "These are the figures of the magnetic order that is given, and can change much with that order. The plasma energy and colour can be far off if the moments are false.", "The lowest plasmon is taken as the first energy at which ε₁ rises through zero with an ε₂ under 2, or under 5 if that zero is sharp. The strongest peak of energy loss can lie far higher. Over 8 eV ε₁ often grazes zero, so the plasmon can be many eV wide, and another zero could have counted. Its energy hasn't been tested against measurement.", "The remaining notes are on the crystal's structure and ground state.", "r²SCAN can give a metal moments that are too large, or that the real one lacks, and can choose the wrong order."], "values": {"unscreened_plasma_energy_of_free_electrons_eV": 4.02, "least_unscreened_plasma_energy_over_polarisations_eV": 2.44, "polarisation_of_plasmon_and_onset": "across c", "lowest_plasmon_eV": 16.01, "interband_onset_eV": null, "reflectance_percent": {"450 nm": 47, "550 nm": 48, "633 nm": 52, "650 nm": 53}, "permittivity_at_633_nm": {"ε1": -0.6, "ε2": 17}, "interband_ε2": {"0.5 eV": 39, "0.75 eV": 43, "1 eV": 31, "1.25 eV": 26, "1.5 eV": 23, "2 eV": 17, "3 eV": 11, "5 eV": 15}, "plasmonic_quality_−ε1/ε2_at_633_nm": 0.03, "colour_CIELAB": {"L*": 75, "a*": 2, "b*": 2, "C*": 3}, "sunlight_absorbed_by_an_opaque_piece_percent": 45, "daylight_through_a_10_nm_film_percent": 28, "width_of_hyperbolic_range_eV": 0.0, "absorption_of_a_small_sphere_in_water_um2_per_um3": {"400 to 700 nm": 17, "700 to 1350 nm": 5.7}, "mean_interband_ε2_from_800_to_2500_nm": 32}, "structure": {"cell": {"a": 3.306, "c": 5.747}, "sites": [["Zr", "1a", 0, 0, 0], ["Mn", "2d", "1/3", "2/3", 0.3664], ["C", "2d", "1/3", "2/3", 0.7324]], "relaxed_in": "r²SCAN", "starting_structure": "a calculated one, made by putting other elements into a structure from the Materials Project or the Crystallography Open Database and relaxing it with the learned potential PET-OMat"}, "ground_state": {"method": "r²SCAN", "program": "dft", "energy_above_hull_meV_per_atom": 80, "magnetic_order": "antiferromagnetic"}, "notes_on_the_results": {"notes": ["The free electrons' plasma energy is 4.02 eV (4.6 across c and 2.4 along c). The plasmon is given for light polarised across c, where the crystal conducts best. That polarisation's ε₁ first rises through zero at 1.76 eV, but with an ε₂ of 18 that is too damped to count as a plasmon. The lowest zero that is sharp, or has little loss, is the plasmon at 16.01 eV.", "Up to 8 eV, the mean ε₂ of the transitions between bands has a local peak of 15 at 5.0 eV. For light polarised across c, the ε₂ of the transitions between bands is already over 1 at 0.3 eV, the lowest energy that is looked at, so no onset is given. A clear window, in which it stays under 1 just above the plasmon, is looked for only where the plasmon lies under 5 eV.", "At 633 nm, by axis, ε is 0.42 + 15i across c and −2.6 + 22i along c. Depending on the polarisation, it reflects 49% across c and 57% along c, a contrast of 8 points.", "Between 0.5 and 5 eV, a small sphere of it in water absorbs with its most prominent peak at 4.08 eV, where its cross-section for each volume is 33 μm² per μm³ and ε is 2.2 + 8.7i for the polarisation that absorbs most. The sphere's plasmon needs ε₁ near −3.5 and a small ε₂.", "From 0.89 eV to 1.75 eV, ε₁ is negative for one polarisation and positive for another, and that is the widest of several such stretches. But to count as hyperbolic it has to be larger in size than ε₂ in both, and no such range is 0.05 eV wide. Within that stretch it comes nearest at 1.24 eV, where ε is −4.7 + 26i across c and 5.2 + 28i along c."]}, "run_times": {"this_property": ["r²SCAN single point with independent-particle optics (10 atoms, 972 k-points, 119 bands, k·p interpolation between the k-points, spin-polarised): 59 s on 16 vCPUs (AMD EPYC)."]}}